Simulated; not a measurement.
{"material": "amorphous Zr₅₆Hf₄₄ oxide", "family": "amorphous high-κ oxides", "design": {"base": "Hf", "second": "Zr", "second_percent": 56, "third": null, "third_percent": 0, "fourth": null, "fourth_percent": 0, "nitrogen": 0}, "nominal_atomic_percent": {"Hf": 14.67, "O": 66.67, "Zr": 18.67}, "method": "One cell of this glass, which learned potentials quenched from the melt and DFT then relaxed. One cell's values scatter about the glass's. Springs kept the hot anions from pairing. So fast a quench leaves more disorder than a real glass has, and the composition may really crystallise or unmix. VASP then calculated the cells in r²SCAN+rVV10 at one k-point, without spin. A cell counts as relaxed if no force is over 0.15 eV/Å. A learned potential proposes how the ions follow a strain or a field, and directions in which it slides are pinned. That can leave one cell's modulus a fifth too high. The moduli are Voigt's averages, an upper bound. Neighbours are counted within 1.32 times the cation's usual distance to its three nearest anions, and their means are over the cations. The mean bond length averages each kind of bond's median. The formation energy is from the elements' crystals and molecules, whose runs had their own cutoff and k-meshes, with no correction. The electrons' responses are plain r²SCAN's. The spectrum is of independent electrons on a finer mesh, with the empty bands raised by HSE06's shift. Tauc's line is fitted where α is 30,000 to 200,000 per cm, and no gap is given where it ends well below the cells' lowest transitions. The index is at 633 nm, from ε∞ in a finite field, with that spectrum's dispersion.", "check_against_measurements": {"summary": "Against measurements on dense films and bulk glasses of oxides and oxynitrides, this method's mean error, and its root-mean-square error in a change, were: density 1% low and 5% (45 cases); Young's modulus 18% low and 21% (29 cases); index 1% high and 3% (34 cases); dielectric constant κ 3% low and 37% (76 cases); Tauc gap 13% low and 23% (31 cases, and 1 with no value). Over amorphous materials of all sorts, they were 1% high and 2% for 50 bond lengths, and 1% high and 13% for 53 coordination numbers. No formation energy or thermal conductivity was compared.", "properties": {"density": {"bar": "met", "least_change_taken_as_resolved": "12%"}, "Young's modulus": {"bar": "missed, with an error in a change of 21% (23% among films), against a bar of 11% and 64% for predicting no change", "least_change_taken_as_resolved": "26%"}, "refractive index": {"bar": "missed, with an error in a change of 4.1% among films, against a bar of 3.5% and 19% for predicting no change", "least_change_taken_as_resolved": "7%"}, "dielectric constant κ": {"bar": "missed, with an error in a change of 37% (45% among films), against a bar of 15% and 90% for predicting no change", "least_change_taken_as_resolved": "57%"}, "Tauc gap": {"bar": "missed, with an error in a change of 23%, against a bar of 9% and 39% for predicting no change", "least_change_taken_as_resolved": "26%"}, "mean bond length": {"bar": "missed, with an error in a change of 2.7% among films, against a bar of 2% and 22% for predicting no change", "least_change_taken_as_resolved": "4%"}, "mean coordination number": {"bar": "missed, with an error in a change of 13% (15% among films), against a bar of 10% and 69% for predicting no change", "least_change_taken_as_resolved": "17%"}}}, "known_limit": "In the comparison with measurements, five of nine films with much La or Zr had a calculated κ of 1.6 to 1.8 times the measured one, though two of LaLuO₃ had a third too little. So a rise in κ that comes from adding either may not be real.", "atoms_in_the_cell": {"Hf": 15, "O": 68, "Zr": 19}, "density_g_per_cm3": 7.313, "youngs_modulus_gpa": 138.268, "mean_coordination": 6.529, "mean_bond_length_angstrom": 2.134, "formation_energy_ev_per_atom": -3.674, "bulk_modulus_gpa": 139.676, "shear_modulus_gpa": 51.785, "failures": [], "structure_from_the_learned_potential": {"cubic_cell_side_angstrom": 10.804, "positions_angstrom": {"Hf": [[8.405, 0.036, 0.576], [3.814, 0.242, 5.756], [10.002, 10.59, 7.915], [6.126, 8.673, 1.472], [7.399, 2.104, 5.793], [10.352, 2.798, 7.173], [4.473, 3.418, 5.193], [7.851, 7.972, 9.066], [1.698, 5.634, 3.145], [2.678, 2.058, 8.487], [9.655, 2.955, 10.437], [1.557, 8.858, 6.721], [9.598, 10.764, 4.537], [6.523, 6.095, 3.415], [6.363, 2.495, 9.162]], "O": [[0.729, 7.018, 6.759], [6.865, 1.535, 7.547], [9.764, 7.396, 9.08], [5.069, 10.024, 9.659], [7.604, 7.582, 2.34], [6.538, 5.391, 1.441], [4.143, 4.885, 6.517], [0.735, 4.465, 6.906], [10.318, 4.818, 0.207], [3.259, 7.599, 6.862], [7.521, 0.055, 5.075], [8.498, 5.453, 3.278], [2.926, 6.199, 4.636], [6.353, 10.695, 1.155], [2.563, 0.573, 9.937], [6.21, 7.954, 7.814], [9.885, 10.074, 10.145], [1.871, 0.921, 1.718], [2.592, 7.939, 2.868], [8.476, 3.639, 1.405], [4.942, 7.15, 2.645], [1.205, 9.367, 0.859], [5.114, 1.72, 2.068], [7.568, 6.236, 10.126], [1.986, 3.915, 1.745], [8.325, 9.477, 7.631], [5.4, 1.498, 4.915], [9.759, 1.56, 8.837], [6.013, 7.004, 5.223], [1.149, 6.098, 9.155], [5.245, 7.593, 10.802], [4.547, 6.285, 8.583], [1.056, 1.491, 7.427], [7.704, 1.765, 10.488], [8.143, 6.419, 7.215], [2.665, 9.365, 4.927], [2.783, 3.633, 4.208], [9.86, 7.465, 1.051], [5.503, 4.312, 3.511], [9.33, 1.151, 6.314], [3.883, 9.608, 1.387], [7.548, 2.306, 3.532], [8.43, 10.539, 2.606], [0.338, 4.159, 3.561], [6.411, 3.937, 5.949], [5.629, 9.444, 3.426], [7.618, 8.991, 10.758], [3.114, 10.146, 7.455], [9.479, 4.057, 8.544], [4.568, 1.791, 9.359], [0.741, 9.355, 8.517], [9.046, 3.489, 5.607], [0.173, 6.735, 3.708], [8.687, 8.631, 4.742], [10.796, 9.951, 6.039], [1.498, 6.489, 1.049], [3.655, 2.088, 6.67], [2.726, 8.109, 9.875], [5.625, 3.52, 0.073], [10.002, 1.372, 0.911], [0.1, 9.641, 3.333], [5.18, 9.545, 5.926], [2.667, 0.833, 4.104], [10.489, 1.674, 3.792], [3.655, 5.519, 0.333], [6.369, 4.421, 8.623], [0.932, 2.681, 10.176], [2.741, 4.045, 8.837]], "Zr": [[8.638, 5.793, 0.998], [4.264, 8.55, 8.577], [6.398, 0.437, 3.239], [9.29, 3.541, 3.598], [1.599, 2.427, 3.157], [7.089, 8.918, 5.994], [0.793, 0.414, 0.035], [6.028, 5.708, 7.104], [2.072, 9.944, 2.85], [0.543, 7.921, 10.302], [6.359, 3.329, 1.906], [10.062, 5.914, 7.71], [4.365, 0.429, 0.224], [9.685, 7.976, 3.081], [3.33, 7.507, 0.948], [1.72, 4.644, 10.657], [2.439, 5.665, 7.412], [5.488, 5.491, 10.298], [4.013, 7.823, 4.546]]}}, "structure_relaxed_by_dft": {"cubic_cell_side_angstrom": 10.768, "positions_angstrom": {"Hf": [[8.372, 0.048, 0.588], [3.798, 0.246, 5.744], [9.989, 10.585, 7.893], [6.098, 8.647, 1.456], [7.372, 2.091, 5.77], [10.301, 2.802, 7.144], [4.452, 3.401, 5.171], [7.834, 7.976, 9.041], [1.721, 5.615, 3.146], [2.655, 2.028, 8.461], [9.634, 2.954, 10.397], [1.559, 8.845, 6.712], [9.578, 10.73, 4.521], [6.489, 6.064, 3.395], [6.336, 2.477, 9.134]], "O": [[0.74, 7.003, 6.714], [6.802, 1.51, 7.513], [9.732, 7.367, 9.04], [5.069, 9.998, 9.674], [7.569, 7.546, 2.315], [6.517, 5.357, 1.43], [4.147, 4.87, 6.481], [0.741, 4.432, 6.854], [10.297, 4.817, 0.189], [3.267, 7.604, 6.856], [7.497, 0.042, 5.065], [8.47, 5.448, 3.274], [2.864, 6.204, 4.711], [6.34, 10.677, 1.176], [2.554, 0.546, 9.91], [6.202, 7.934, 7.801], [9.84, 10.064, 10.089], [1.919, 0.915, 1.699], [2.582, 7.882, 2.882], [8.461, 3.631, 1.404], [4.915, 7.109, 2.629], [1.206, 9.32, 0.869], [5.054, 1.703, 2.069], [7.537, 6.228, 10.077], [1.996, 3.883, 1.71], [8.319, 9.449, 7.598], [5.374, 1.479, 4.904], [9.653, 1.591, 8.8], [5.987, 6.968, 5.205], [1.165, 6.083, 9.098], [5.222, 7.566, 10.753], [4.545, 6.262, 8.546], [0.994, 1.426, 7.446], [7.663, 1.781, 10.492], [8.113, 6.411, 7.16], [2.649, 9.348, 4.915], [2.784, 3.688, 4.153], [9.828, 7.448, 1.04], [5.486, 4.278, 3.49], [9.29, 1.149, 6.288], [3.889, 9.569, 1.412], [7.518, 2.28, 3.518], [8.41, 10.482, 2.611], [0.337, 4.142, 3.504], [6.39, 3.918, 5.907], [5.611, 9.384, 3.443], [7.591, 8.974, 10.736], [3.099, 10.154, 7.452], [9.453, 4.072, 8.516], [4.535, 1.784, 9.324], [0.743, 9.309, 8.504], [9.011, 3.485, 5.585], [0.189, 6.708, 3.691], [8.66, 8.586, 4.729], [10.768, 9.919, 6.018], [1.491, 6.461, 1.049], [3.597, 2.101, 6.63], [2.723, 8.081, 9.849], [5.573, 3.494, 0.063], [9.974, 1.371, 0.918], [0.11, 9.6, 3.326], [5.15, 9.501, 5.922], [2.655, 0.849, 4.1], [10.456, 1.668, 3.784], [3.643, 5.496, 0.335], [6.362, 4.388, 8.587], [0.933, 2.653, 10.114], [2.742, 4.019, 8.785]], "Zr": [[8.607, 5.781, 0.977], [4.27, 8.53, 8.576], [6.37, 0.418, 3.243], [9.259, 3.536, 3.565], [1.608, 2.425, 3.13], [7.071, 8.885, 5.979], [0.793, 0.399, 0.043], [6.02, 5.685, 7.073], [2.076, 9.898, 2.844], [0.554, 7.868, 10.261], [6.33, 3.296, 1.883], [10.031, 5.911, 7.65], [4.323, 0.46, 0.261], [9.646, 7.941, 3.071], [3.318, 7.477, 0.955], [1.726, 4.628, 10.598], [2.441, 5.651, 7.341], [5.47, 5.466, 10.254], [4.005, 7.803, 4.567]]}}, "run_times": ["melt and quench on the learned potential PET-MAD-S 1.6, 6 runs (102 atoms): 4,083 to 8,525 s each on 4 vCPUs (AMD EPYC, Intel Xeon).", "r²SCAN+rVV10 relaxation in VASP, 6 runs (102 atoms): 311 to 1,304 s each on 16 vCPUs (AMD EPYC, Intel Xeon).", "r²SCAN response to a field in VASP, 4 runs (102 atoms): 1,304 to 2,703 s each on 16 vCPUs (AMD EPYC, Intel Xeon).", "r²SCAN+rVV10 force constants in VASP, 4 runs (102 atoms): 494 to 635 s each on 16 vCPUs (AMD EPYC, Intel Xeon).", "r²SCAN+rVV10 elastic constants in VASP, 5 runs (102 atoms): 901 to 1,214 s each on 16 vCPUs (AMD EPYC, Intel Xeon).", "HSE06 levels in VASP, 4 runs (102 atoms): 177 to 217 s each on 16 vCPUs (AMD EPYC, Intel Xeon).", "r²SCAN optical spectrum in VASP, 4 runs (102 atoms): 683 to 1,118 s each on 16 vCPUs (AMD EPYC, Intel Xeon).", "r²SCAN+rVV10 elastic constants in VASP, with no result: 856 s on 16 vCPUs (AMD EPYC)."]}